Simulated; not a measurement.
{"formula": "V3OF11", "space_group": "P1", "property": "relaxed structure and formation energy", "method": {"name": "r²SCAN+U+rVV10 (U = 1 eV on V)", "program": "dft", "known_error": "On oxides and halides with a U in our tests, it missed measured formation enthalpies by 0.03 eV per atom and volumes by 2% on average; but in 131 F-rich crystals, r²SCAN+rVV10, mostly without a U, made every volume smaller than the measured one, by 6% on average. Its competing phases and elements may have used any of our builds. Put on one zero, their energies agreed within 0.13 meV per atom in nine of ten, but about one magnetic run in fifty ended in another state."}, "notes": ["The energies of the metals with a U, and of O₂, F₂ and Cl₂, each have a shift that is fitted to measured formation enthalpies.", "In our tests on fluorides of Cr and Co, the method favoured the metal's higher valence by about 0.2 eV per metal atom, which bears on the energy above the hull.", "A label such as V1 counts that element's sites, in the structure's order.", "The formation energy is relative to V's fitted energy, O₂'s fitted energy and F₂'s fitted energy.", "In our tests on five chlorides and bromides, the gap in r²SCAN with a U was up to 1.5 eV too narrow. We have tested no fluoride, whose gap may be several eV too narrow.", "r²SCAN+U+rVV10 can choose the wrong magnetic order, or give one to a crystal that really has none.", "A U can give moments to a compound with one d electron that really has none, as it does the metal SrVO₃, and VO₂, whose ions really pair."], "caution": "Some of these results are doubtful; see the notes after them.", "values": {"formation_energy_eV_per_atom": -2.875, "energy_above_hull_meV_per_atom": 13, "band_gap_eV": 1.78, "gap_is_direct": false, "least_direct_gap_eV": 1.8, "density_g_per_cm3": 3.45, "volume_Å3_per_atom": 12.12, "magnetic_order": "ferrimagnetic", "kind_of_order_is_decided_in_this_method": false, "net_moment_μB_per_formula_unit": 1.0, "dimensions_of_bonding": 2, "is_polar": true, "nearest_neighbours_Å": {"V–O": 1.6, "V–F": 1.73}, "neighbours": {"V1 and V2": "5 F at 1.73 to 1.96 Å and 1 O at 2.07 Å [VF₅O octahedron, uneven bonds, angles 83 to 97°]", "V3 and V6": "6 F at 1.73 to 1.94 Å [VF₆ octahedron, uneven bonds]", "V4 and V5": "1 O at 1.60 Å and 5 F (4 at 1.73 to 1.91 and 1 at 2.22 Å) [VOF₅ octahedron, uneven bonds, angles 77 to 103°]", "O1 and O2": "2 V (1 at 1.60 and 1 at 2.07 Å) (145° apart)", "F1, F2, F3, F8, F9, F10, F11, F12, F13, F20, F21 and F22": "1 V at 1.73 to 1.74 Å", "F4, F5, F6, F7, F14, F17, F18 and F19": "2 V at 1.89 to 1.96 Å (136 to 149° apart)", "F15 and F16": "2 V (1 at 1.82 and 1 at 2.22 Å) (142° apart)"}, "shortest_distances_of_other_pairs_Å": {"V–V": 3.51}, "lowest_mixture_of_other_formulas": [{"formula": "VF4", "space_group": "P2_1/c", "share_of_atoms": 0.667, "formation_energy_eV_per_atom": -2.982}, {"formula": "VOF3", "space_group": "P2_1/c", "share_of_atoms": 0.333, "formation_energy_eV_per_atom": -2.7, "structure_is_from": "our own calculations"}], "energy_above_that_mixture_meV_per_atom": 13}, "structure": {"cell": {"a": 4.957, "b": 5.352, "c": 13.858, "alpha": 81.53, "beta": 89.96, "gamma": 89.55}, "sites": [["V", "1a", 0, 0, 0], ["V", "1a", 0.0012, 0.667, 0.667], ["V", "1a", 0.0185, 0.357, 0.3355], ["V", "1a", 0.486, 0.4697, 0.0065], ["V", "1a", 0.487, 0.1368, 0.6736], ["V", "1a", 0.5189, 0.8568, 0.3357], ["O", "1a", 0.3205, 0.2138, 0.0357], ["O", "1a", 0.3217, 0.8808, 0.7027], ["F", "1a", 0.1474, 0.0488, 0.8858], ["F", "1a", 0.1462, 0.377, 0.2184], ["F", "1a", 0.1486, 0.715, 0.5528], ["F", "1a", 0.2094, 0.0411, 0.3705], ["F", "1a", 0.2046, 0.3593, 0.7031], ["F", "1a", 0.2036, 0.6925, 0.0359], ["F", "1a", 0.3297, 0.545, 0.369], ["F", "1a", 0.4041, 0.8832, 0.2168], ["F", "1a", 0.4027, 0.5551, 0.8847], ["F", "1a", 0.4031, 0.2224, 0.5518], ["F", "1a", 0.6454, 0.1757, 0.7821], ["F", "1a", 0.6471, 0.837, 0.4525], ["F", "1a", 0.6449, 0.5081, 0.115], ["F", "1a", 0.7103, 0.1731, 0.3017], ["F", "1a", 0.7067, 0.4976, 0.634], ["F", "1a", 0.7057, 0.8307, 0.9667], ["F", "1a", 0.8064, 0.3222, 0.9663], ["F", "1a", 0.8077, 0.9894, 0.6336], ["F", "1a", 0.8296, 0.671, 0.3002], ["F", "1a", 0.9045, 0.3382, 0.4541], ["F", "1a", 0.9069, 1.0038, 0.12], ["F", "1a", 0.9094, 0.67, 0.7872]], "relaxed_in": "r²SCAN+U+rVV10 (U = 1 eV on V)", "before_relaxation": {"source": "a calculated one from the Materials Project", "space_group": "P1", "cell": {"a": 5.126, "b": 5.345, "c": 13.957, "alpha": 80.05, "beta": 89.99, "gamma": 89.79}, "sites": [["V", "1a", 0, 0, 0], ["V", "1a", 0.0002, 0.6664, 0.6673], ["V", "1a", 0.0093, 0.3476, 0.3344], ["V", "1a", 0.4833, 0.4704, 0.0039], ["V", "1a", 0.4835, 0.1369, 0.6712], ["V", "1a", 0.5097, 0.8475, 0.3345], ["O", "1a", 0.3052, 0.2156, 0.0257], ["O", "1a", 0.3062, 0.8816, 0.6928], ["F", "1a", 0.1083, 0.061, 0.88], ["F", "1a", 0.1082, 0.3886, 0.2133], ["F", "1a", 0.1077, 0.7271, 0.5471], ["F", "1a", 0.2043, 0.0341, 0.3608], ["F", "1a", 0.2061, 0.3623, 0.6948], ["F", "1a", 0.2071, 0.6967, 0.0281], ["F", "1a", 0.3163, 0.5377, 0.3606], ["F", "1a", 0.4247, 0.8927, 0.212], ["F", "1a", 0.4272, 0.575, 0.8801], ["F", "1a", 0.428, 0.2409, 0.5474], ["F", "1a", 0.6075, 0.1565, 0.7863], ["F", "1a", 0.6071, 0.8166, 0.4554], ["F", "1a", 0.6097, 0.4876, 0.1188], ["F", "1a", 0.7063, 0.1626, 0.3077], ["F", "1a", 0.7094, 0.4901, 0.6421], ["F", "1a", 0.7098, 0.823, 0.9747], ["F", "1a", 0.7964, 0.3171, 0.9727], ["F", "1a", 0.7975, 0.9842, 0.6407], ["F", "1a", 0.8151, 0.6599, 0.3077], ["F", "1a", 0.9265, 0.3113, 0.4567], ["F", "1a", 0.9273, 0.985, 0.1227], ["F", "1a", 0.9297, 0.6502, 0.7903]]}}, "notes_on_the_results": {"notes": ["DFT reaches this structure both by itself and after a learned potential has taken the relaxation's first steps. No distortion of lower symmetry was looked for, except any that an order of spins or orbitals brings, so the crystal may be unstable against one.", "The hull is built from a list of measured and predicted phases of these elements, in the same method. Most of those were relaxed by a learned potential and then loosely by DFT, which in a few left the potential's cell as it was. Where a further search of such a phase's structure and magnetic order ended lower and lowers the hull, that result counts.", "Through their 1 O and 5 F, V1, V2, V4 and V5 each share corners with 4 V (V–O/F–V 136 to 149°). Through their 6 F, V3 and V6 each share corners with 4 V (V–F–V 142 to 143°).", "The strongest bonds, judged by their lengths, form layers, and the shortest contact between those is F–F at 2.81 Å.", "Another structure of this formula, one from the Materials Project in space group Pc, lies 6 meV per atom below the crystal. That structure has a formation energy of −2.881 eV per atom and 12.1 Å³ per atom, and is listed with 30 atoms in its primitive cell. On its own mesh of k-points, that structure's gap is 2.0 eV in r²SCAN+U+rVV10 (a full calculation may find another magnetic order, and a gap that differs by about 1 eV).", "The magnetic order is undecided, since the lowest states are too close to rank with confidence.", "Occupations of the d shells' natural orbitals, out of 1 for each spin, with U = 1 eV on V: V1, majority 0.97, 0.33, 0.24, 0.23, 0.22 and minority 0.29, 0.22, 0.20, 0.18, 0.10; V2, majority 0.97, 0.33, 0.24, 0.23, 0.22 and minority 0.29, 0.22, 0.20, 0.18, 0.10; V3, majority 0.98, 0.32, 0.23, 0.22, 0.21 and minority 0.29, 0.21, 0.19, 0.18, 0.09; V4, majority 0.37, 0.33, 0.32, 0.29, 0.22 and minority 0.36, 0.32, 0.29, 0.28, 0.21. Other sites are left out.", "The electrons with a U may settle in several states, and this is the lowest that a search found in this cell.", "The band gap is indirect, from a point near k = (0.25, 0.44, 0.4) to Γ. Both edges of the gap belong to the majority spin. The least direct gap within one spin lies at a point near k = (0.36, 0.4, 0.55). Here k is in the reciprocal axes of the conventional cell."]}, "run_times": {"relaxation_and_ground_state": ["The learned potential PET-OMat, first guess at the structure, which DFT may not use (30 atoms): 18 s on 4 vCPUs (Intel Xeon).", "r²SCAN+U+rVV10 single point, 48 runs: from 8 s (30 atoms, 18 k-points, spin-polarised, light settings) to 87 s (60 atoms, 12 k-points, spin-polarised, light settings) on 16 vCPUs, summing to 28 min.", "r²SCAN+U+rVV10 search for the lowest filling of the orbitals, 3 runs (30 atoms, 9 k-points, spin-polarised, light settings): 12 s to 1.8 min each on 16 vCPUs, summing to 3.3 min.", "r²SCAN+U+rVV10 relaxation, 6 runs (spin-polarised): from 54 s (30 atoms, 16 k-points, 6 steps) to 10 min (60 atoms, 56 k-points, 5 steps) on 16 vCPUs, summing to 18 min.", "r²SCAN+U+rVV10 single point with band energies, 3 runs (30 atoms, 112 k-points, spin-polarised): from 1.9 min (bands at 30 k-points) to 2.4 min (bands at 15 k-points) on 16 vCPUs (Intel Xeon), summing to 6.5 min.", "Together these used 15 vCPU-hours."]}}